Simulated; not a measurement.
{"formula": "La2Zr2O5S2", "space_group": "I4/mmm", "property": "relaxed structure and formation energy", "method": {"name": "r²SCAN", "program": "dft", "known_error": "On oxides and halides in our tests, it missed measured formation enthalpies by 0.07 eV per atom and volumes by 1% on average. Its competing phases and elements may have used any of our builds. Put on one zero, their energies agreed within 0.13 meV per atom in nine of ten, but about one magnetic run in fifty ended in another state."}, "notes": ["A learned potential took the relaxation's first steps, and DFT finished it. No distortion of lower symmetry was looked for, except any that an order of spins or orbitals brings, so the crystal may be unstable against one.", "The hull is built from a list of measured and predicted phases of these elements, in the same method. Most of those were relaxed by a learned potential and then loosely by DFT, which in a few left the potential's cell as it was.", "In our tests the cohesive energies of 22 transition metals missed by 0.4 eV per atom on average, and a compound carries its elements' errors in proportion.", "A label such as O1 counts that element's sites, in the structure's order.", "Our list of phases has no other structure of this formula, so none was compared.", "The gap in r²SCAN is typically 20 to 30% too narrow, by our tests."], "structure": {"cell": {"a": 4.043, "c": 24.228}, "sites": [["La", "4e", 0, 0, 0.3293], ["Zr", "4e", 0, 0, 0.0806], ["O", "2a", 0, 0, 0], ["O", "8g", 0, 0.5, 0.1031], ["S", "4e", 0, 0, 0.2044]], "relaxed_in": "r²SCAN", "before_relaxation": {"source": "a calculated one from the Alexandria database", "space_group": "I4/mmm", "cell": {"a": 4.07, "c": 24.319}, "sites": [["La", "4e", 0, 0, 0.3284], ["Zr", "4e", 0, 0, 0.0814], ["O", "2a", 0, 0, 0], ["O", "8g", 0, 0.5, 0.1044], ["S", "4e", 0, 0, 0.205]]}}, "values": {"formation_energy_eV_per_atom": -3.412, "energy_above_hull_meV_per_atom": 0, "cohesive_energy_eV_per_atom": 6.99, "band_gap_eV": 2.65, "gap_is_direct": true, "least_direct_gap_eV": 2.65, "density_g_per_cm3": 5.07, "volume_Å3_per_atom": 18.0, "magnetic_order": "none", "dimensions_of_bonding": 3, "is_polar": false, "nearest_neighbours_Å": {"Zr–O": 1.95, "La–O": 2.6, "La–S": 2.97}, "neighbours": {"La": "4 O at 2.60 Å and 5 S (4 at 2.97 and 1 at 3.02 Å)", "Zr": "5 O (1 at 1.95 and 4 at 2.09 Å) and 1 S at 3.00 Å [ZrO₅S octahedron, uneven bonds, angles 75 to 105°]", "O1": "2 Zr at 1.95 Å (180° apart)", "O2": "2 Zr at 2.09 Å (150° apart) and 2 La at 2.60 Å", "S": "5 La (4 at 2.97 and 1 at 3.02 Å) and 1 Zr at 3.00 Å"}, "shortest_distances_of_other_pairs_Å": {"La–Zr": 3.6, "Zr–Zr": 3.9}, "lowest_mixture_of_other_formulas": [{"formula": "ZrO2", "space_group": "P2_1/c", "share_of_atoms": 0.545, "formation_energy_eV_per_atom": -3.742, "structure_is_from": "the Materials Project"}, {"formula": "La2OS2", "space_group": "P2_1/c", "share_of_atoms": 0.455, "formation_energy_eV_per_atom": -2.997, "structure_is_from": "the Materials Project"}], "energy_above_that_mixture_meV_per_atom": -9}, "notes_on_the_results": {"notes": ["Through its 4 O and 5 S, La shares faces with 4 La and 4 Zr, edges with 4 La, and corners with 4 La and 1 Zr. Through its 5 O and 1 S, Zr shares faces with 4 La, and corners with 1 La and 5 Zr (Zr–O–Zr 150 to 180°).", "The formation energy is relative to double hcp La, ω-Zr (lower in r²SCAN than its usual form), O₂ molecules and orthorhombic S₈.", "The relaxed crystal is itself among the listed phases, one from OQMD.", "No moments survive from a start with parallel spins.", "The band gap is direct, at the zone-boundary point k = (0, 0, 1). The valence bands are as high at Γ, to within 0.01 eV. Here k is in the reciprocal axes of the conventional cell."]}, "run_times": {"relaxation_and_ground_state": ["The learned potential PET-MAD, first guess at the structure, which DFT may not use (11 atoms): 14 s on 4 vCPUs (AMD EPYC).", "r²SCAN single point, 2 runs (11 atoms): 7 s (243 k-points) and 12 s (49 k-points, spin-polarised) on 4 vCPUs (AMD EPYC).", "r²SCAN relaxation (11 atoms, 49 k-points, 6 steps): 18 s on 4 vCPUs (AMD EPYC).", "r²SCAN single point with band energies, 6 runs (11 atoms, 49 k-points): from 8 s (bands at 45 k-points) to 13 s (bands at 12 k-points) on 4 vCPUs (AMD EPYC), summing to 59 s.", "Together these used 7.3 vCPU-minutes."]}}